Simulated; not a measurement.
{"formula": "KNH2", "space_group": "P2_1/m", "property": "refractive index and optical absorption", "method": {"name": "r²SCAN+rVV10 by independent particles, moved to HSE06's gap, without excitons, local fields, phonons or spin–orbit coupling", "program": "dft", "known_error": "In our tests on 54 crystals with direct gaps over 1.2 eV, it missed the refractive index measured below the gap by 3% on average, while Abbe numbers were about a quarter too high, and absorption near the edge was often only half the measured."}, "notes": ["Local fields would lower the index and the absorption most for light polarised perpendicular to its layers. In our tests on four layered semiconductors, that index less the one within the layers was 0.2 to 0.6 too high, so a large birefringence may be half the real one, and a small one many times too small or of the wrong sign.", "The onsets share the error of HSE06's gap. In our tests on 150 semiconductors to which it gave 1 to 4 eV, HSE06 missed the measured gap by 0.3 eV on average, and was up to about 1 eV too narrow in ionic ones.", "The remaining notes are on the crystal's structure and ground state.", "The gap in r²SCAN+rVV10 is typically 20 to 30% too narrow, by our tests."], "caution": "The crystal's structure or ground state is in some doubt; see the notes after the results.", "values": {"refractive_index_at_long_wavelengths": 1.6, "electronic_permittivity": 2.56, "refractive_index_at_589_nm": 1.63, "refractive_index_at_589_nm_by_polarisation": {"along b": 1.58, "perpendicular to the ab plane": 1.62, "along a": 1.68}, "birefringence_at_long_wavelengths": 0.079, "birefringence_at_589_nm": 0.106, "abbe_number": 29, "onset_of_direct_absorption_at_1_per_μm_eV": 3.71, "onset_above_band_gap_eV": 0.03, "onset_of_direct_absorption_at_10_per_μm_eV": 5.94, "direct_absorption_at_589_nm_per_μm": 0, "efficiency_of_an_ideal_solar_cell_0.5_μm_thick_by_direct_absorption_percent": 0.5}, "structure": {"cell": {"a": 4.508, "b": 3.71, "c": 6.1, "beta": 95.49}, "sites": [["K", "2e", 0.2229, 0.25, 0.3088], ["N", "2e", 0.275, 0.25, 0.7665], ["H", "4f", 0.3028, 0.0377, 0.874]], "relaxed_in": "r²SCAN+rVV10", "starting_structure": "a measured one from the Crystallography Open Database"}, "ground_state": {"method": "r²SCAN+rVV10", "program": "dft", "energy_above_hull_meV_per_atom": 0, "magnetic_order": "none"}, "notes_on_the_results": {"notes": ["Every transition is moved up by 0.93 eV, which makes the least direct gap 3.68 eV, as in HSE06. That is also its band gap.", "The transition across r²SCAN+rVV10's least direct gap, at Γ, is allowed: its Kane energy 2|p|²/m is 1.56 eV, as a mean over polarisations.", "Some polarisation reaches 1 per μm at 3.68 eV, and at 5.02 eV all of them do, a spread of 1.34 eV. The first polarisation lies along a and the last along b, 90° apart.", "Up to 11 eV, the mean ε₂, smoothed, has peaks of 1.7 at 6.9 eV, 1.7 at 8.2 eV and 1.8 at 9.3 eV.", "The remaining notes are on the crystal's structure and ground state.", "Its volume ends 8% smaller than in the measured structure from which it began. The calculation leaves out thermal and zero-point expansion.", "Learned potentials relaxed some other structures of this formula and put them higher, and DFT didn't calculate them, so one may still be lower."]}, "run_times": {"this_property": ["HSE06 single point with band energies (8 atoms, 90 k-points, bands at 5 k-points): 9 s on 16 vCPUs (AMD EPYC).", "r²SCAN+rVV10 single point with independent-particle optics, 2 runs (8 atoms, 160 k-points): 8 s (1 k-point for the optics, 13 empty bands) and 92 s (24 empty bands) on 4 vCPUs (AMD EPYC).", "Together these used 9.1 vCPU-minutes."]}}